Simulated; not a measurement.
{"formula": "GaRhO3", "space_group": "R-3", "property": "phonon spectrum", "method": {"name": "harmonic phonons by finite displacements in r²SCAN", "program": "The DFT code for the forces and phonopy 4.13 for the interpolation, with our own scripts for the force constants and sums", "known_error": "In our tests of r²SCAN on insulators without moments, the highest optical frequency at Γ, without any longitudinal shift, was typically 1.3% from the measured one (91 crystals) and the entropy at 298 K 1.2% (62), with nine in ten within about 6 and 4%, but one soft polar mode was 30% too low."}, "notes": ["The force constants are from frozen waves at 4 distinct wavevectors, on a superlattice that is at least 10 Å across.", "The LO–TO splitting is from Born charges and ε∞ found by perturbation theory with r²SCAN.", "The sums over the modes are given whether or not the crystal survives to each temperature, and leave out anharmonicity and thermal expansion.", "An instability between the calculated wavevectors could be missed, as could a weak one to a uniform strain.", "The Debye temperature is that of a Debye spectrum with the same mean frequency, and can lie far from the usual one, which rests on the sound waves.", "The dispersion's lines are in the reciprocal axes of the conventional cell, and run from Γ up to the wave that doubles the primitive cell. A point with * is interpolated, which is least sure for the lowest branches, and can make a real mode imaginary. At ζ = 0 the longitudinal modes have their shift for that direction.", "Wavevectors q are in the reciprocal axes of the conventional cell.", "The remaining notes are on the crystal's structure and ground state.", "In our tests on compounds of Rh, Ir, Pd, Pt or Au with oxygen or a halogen, the gap in r²SCAN was typically 30 to 50% narrower than HSE06's, which may itself be too wide."], "structure": {"cell": {"a": 5.081, "c": 13.67}, "sites": [["Ga", "6c", 0, 0, 0.1418], ["Rh", "6c", 0, 0, 0.345], ["O", "18f", 0.0027, 0.3031, 0.7531]], "relaxed_in": "r²SCAN", "starting_structure": "a calculated one from the Alexandria database"}, "values": {"has_imaginary_modes": false, "highest_frequency_cm-1": 677, "optical_frequencies_at_gamma_cm-1": [173, 216, 216, 241, 241, 249, 271, 294, 294, 376, 376, 386, 386, 403, 465, 478, 518, 530, 530, 541, 541, 609, 609, 611, 615, 615, 676], "frequencies_at_zone_boundary_cm-1": {"q = (0, 0, 3/2)": [113, 113, 155, 155, 157, 205, 212, 266, 274, 274, 284, 284, 368, 368, 371, 371, 430, 440, 516, 516, 524, 544, 544, 578, 581, 581, 646, 646, 660, 667], "q = (1/2, 0, 1/2)": [121, 126, 142, 146, 186, 206, 233, 238, 244, 261, 273, 293, 375, 375, 385, 392, 415, 446, 491, 504, 523, 537, 548, 566, 590, 598, 643, 650, 651, 669], "q = (0, 1/2, 1)": [130, 150, 166, 168, 184, 196, 204, 209, 237, 242, 277, 328, 359, 372, 389, 397, 429, 431, 501, 517, 520, 524, 558, 561, 585, 610, 626, 642, 655, 660]}, "dispersion_cm-1": {"(ζ, 0, 0)": {"ζ = 0": [0, 0, 0, 173, 216, 231, 241, 241, 249, 271, 294, 294, 376, 376, 386, 392, 403, 465, 478, 518, 530, 541, 541, 590, 609, 611, 615, 615, 673, 676], "ζ = 3/4*": [107, 115, 155, 165, 181, 189, 228, 233, 253, 267, 290, 297, 366, 374, 384, 392, 416, 443, 501, 518, 528, 534, 550, 556, 583, 603, 627, 643, 665, 670], "ζ = 3/2": [130, 150, 166, 168, 184, 196, 204, 209, 237, 242, 277, 328, 359, 372, 389, 397, 429, 431, 501, 517, 520, 524, 558, 561, 585, 610, 626, 642, 655, 660]}, "(ζ, ζ, 0)": {"ζ = 0": [0, 0, 0, 173, 216, 231, 241, 241, 249, 271, 294, 294, 376, 376, 386, 392, 403, 465, 478, 518, 530, 541, 541, 590, 609, 611, 615, 615, 673, 676], "ζ = 1/3*": [135, 145, 147, 166, 179, 192, 211, 214, 251, 267, 284, 288, 366, 380, 387, 402, 424, 433, 501, 511, 516, 526, 553, 563, 587, 595, 631, 643, 653, 677], "ζ = 1/2": [130, 150, 166, 168, 184, 196, 204, 209, 237, 242, 277, 328, 359, 372, 389, 397, 429, 431, 501, 517, 520, 524, 558, 561, 585, 610, 626, 642, 655, 660]}, "(0, 0, ζ)": {"ζ = 0": [0, 0, 0, 173, 216, 216, 241, 241, 249, 294, 294, 317, 376, 376, 386, 386, 418, 465, 518, 530, 530, 541, 541, 579, 609, 609, 615, 615, 642, 676], "ζ = 3/4*": [68, 68, 118, 169, 188, 188, 238, 260, 260, 290, 290, 296, 371, 371, 379, 379, 420, 457, 523, 527, 527, 543, 543, 576, 580, 580, 641, 641, 647, 677], "ζ = 3/2": [113, 113, 155, 155, 157, 205, 212, 266, 274, 274, 284, 284, 368, 368, 371, 371, 430, 440, 516, 516, 524, 544, 544, 578, 581, 581, 646, 646, 660, 667]}}, "density_of_states": {"bin_width_cm-1": 40, "percent_of_modes": [0, 1, 2, 7, 9, 8, 8, 5, 0, 12, 6, 2, 7, 10, 7, 5, 10]}, "mean_frequency_cm-1": 394, "mean_frequency_by_element_cm-1": {"Ga": 225, "Rh": 262, "O": 494}, "debye_temperature_of_the_mean_frequency_K": 756, "widest_gap_cm-1": 31, "branch_groups": [{"branches": 12, "range_cm-1": [0, 328], "kinetic_energy_percent": {"Ga": 46, "Rh": 39, "O": 14}}, {"branches": 6, "range_cm-1": [359, 465], "kinetic_energy_percent": {"O": 85, "Rh": 11}}, {"branches": 12, "range_cm-1": [478, 677], "kinetic_energy_percent": {"O": 93}}], "zero_point_energy_meV_per_atom": 73.3, "vibrational_free_energy_meV_per_atom": {"50 K": 73, "100 K": 72, "200 K": 66, "298 K": 53, "600 K": -22, "1000 K": -176}, "vibrational_entropy_J_per_K_mol_atoms": {"50 K": 0.5, "100 K": 2.9, "200 K": 9.6, "298 K": 16.0, "600 K": 30.6, "1000 K": 42.7}, "isochoric_heat_capacity_J_per_K_mol_atoms": {"50 K": 1.6, "100 K": 5.9, "200 K": 13.7, "298 K": 18.2, "600 K": 22.9, "1000 K": 24.2}, "isochoric_specific_heat_at_298_K_J_per_g_K": 0.413, "mean_on_site_force_constant_N_per_m": {"Ga": 247, "Rh": 515, "O": 247}, "rms_displacement_along_one_axis_at_298_K_Å": {"Ga": 0.061, "Rh": 0.049, "O": 0.066}, "rms_displacement_along_one_axis_at_0_K_Å": {"Ga": 0.036, "Rh": 0.028, "O": 0.05}, "rms_displacement_by_axis_at_298_K_Å": {"Ga": {"c": 0.064, "perpendicular to c": 0.059}, "Rh": {"c": 0.052, "perpendicular to c": 0.048}, "O": {"c": 0.069, "perpendicular to c": 0.063}}}, "ground_state": {"method": "r²SCAN", "program": "dft", "energy_above_hull_meV_per_atom": 70, "magnetic_order": "none"}, "notes_on_the_results": {"notes": ["The optical frequencies at Γ are without the shift of the longitudinal modes, which takes none above the highest.", "The zone's boundary is listed only where a wave doubles the cell. The softest mode there has 72% of its kinetic energy on Rh, 18% on O and 10% on Ga, and moves the atoms mostly perpendicular to c. Rh moves furthest.", "The remaining notes are on the crystal's structure and ground state.", "The crystal lies 70 meV per atom above another structure of this formula, one from our own calculations in space group P6_3/mmc."]}, "run_times": {"this_property": ["r²SCAN single point, 11 runs (10 atoms, 6×6×6 k-mesh): 12 to 33 s each on 4 vCPUs (Intel Xeon), summing to 5.4 min.", "r²SCAN single point, 37 runs (20 atoms, 108 k-points): 8 to 39 s each on 16 vCPUs, summing to 12 min.", "r²SCAN DFPT permittivity and Born charges with their ground state (10 atoms, 162 k-points, further k-points of its own for the field's response): 16 s on 16 vCPUs (Intel Xeon).", "phonopy, phonon spectrum and thermal properties from given force constants (10 atoms): 5 s on 4 vCPUs (AMD EPYC).", "phonopy, phonon density of states from given force constants (10 atoms): 4 s on 4 vCPUs (AMD EPYC).", "phonopy, phonon dispersion from given force constants (10 atoms): 2 s on 4 vCPUs (AMD EPYC).", "Together these used 3.7 vCPU-hours."]}}